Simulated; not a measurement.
{"formula": "CdSbS2Cl", "space_group": "Pnma", "property": "point defect", "of": {"defect": "Cl vacancy"}, "method": {"name": "HSE06 supercell at one k-point, with the atoms held where r²SCAN left them after a search in PBEsol, and corrected for its size", "program": "VASP 6.6.1, with our DFT code for the band gap and the permittivities, and pydefect 0.10.1 for the correction", "known_error": "Seven anion vacancies' levels were 0.5 eV from measured ones on average."}, "notes": ["Charges from +1 to −3 were calculated, in a supercell of 60 atoms whose images lie 9.7 Å apart. There, at one mean-value k-point, away from Γ, VASP relaxed 16 defect structures with PBEsol, and then, with r²SCAN, the best at each charge that the defect held. A relaxation stops, often at its first step in the second functional, once it is predicted to gain under 4 meV more in the first or 8 meV in the second, and that gain is counted. One that runs out of steps may have up to 50 meV left. The size correction (after Kumagai and Oba) uses a static permittivity of 14 to 63 by axis.", "Only the nearest neighbours are listed, so longer bonds may be left out.", "The remaining notes are on the crystal's structure and ground state.", "The gap in r²SCAN is typically 20 to 30% too narrow, by our tests."], "caution": "Some of these results are doubtful; see the notes after them.", "structure": {"cell": {"a": 9.689, "b": 3.923, "c": 12.589}, "sites": [["Cd", "4c", -0.0029, 0.25, 0.2321], ["Sb", "4c", 0.316, 0.25, 0.9654], ["S", "4c", 0.0516, 0.25, 0.6104], ["S", "4c", 0.2392, 0.25, 0.3324], ["Cl", "4c", 0.431, 0.25, 0.6084]], "relaxed_in": "r²SCAN", "starting_structure": "a measured one from the Crystallography Open Database"}, "values": {"host_band_gap_eV": 2.41, "stable_charges": [1, -1], "further_charges_may_be_stable": true, "transition_levels": [{"charges": "+1/-1", "above_valence_band_eV": 1.86, "below_conduction_band_eV": 0.54}]}, "ground_state": {"method": "r²SCAN", "program": "our DFT code", "energy_above_hull_meV_per_atom": 0, "magnetic_order": "none"}, "notes_on_the_results": {"notes": ["VASP then ran HSE06 on six of the defect's structures and on the perfect cell, with the atoms held. Those are the states that were stable in r²SCAN or might become so, and the hybrid hasn't tested any other charge. The valence-band top is the perfect cell's highest level, moved by r²SCAN's step from its k-point to the true top, and the gap of 2.4 eV is HSE06's by our DFT code. These values leave out spin–orbit coupling, which narrows the ground state's gap by 0.06 eV.", "The study in r²SCAN has these doubts. A charge more negative than −1 would be unusual for this defect, and isn't counted. With the Fermi level at the conduction-band bottom, S on Cl's site and a distant vacancy of S together cost 0.6 eV less, so there this vacancy may turn into such a pair. Whether a charge more negative than −1 is stable isn't known, since that turns on an energy that this method can't give. The hybrid ran only on its structures, so a level beside a charge of −3 isn't settled here either.", "As the Fermi level rises through the gap, the defect's charge seems to go from +1 to −1, then −3. (+1/−1) lies 1.86 eV above the valence-band top and 0.54 eV below the conduction-band bottom. It takes more than one electron at once (negative U), and there the charge 0 lies 0.53 eV higher by a hydrogen-like estimate. (−1/−3) isn't settled, and came out 2.33 eV above the valence-band top and 0.07 eV below the conduction-band bottom. It takes more than one electron at once (negative U), and there the charge −2 lies 0.24 eV higher.", "Counting from the valence-band top, the study from r²SCAN's energies, in the same gap, has (+1/−1) at 1.79 eV; (−1/−3) at 2.33 eV. Not all of that study's levels are settled.", "At a charge of +1, its 2 nearest Cd (at first 2.60 Å away) move about 0.35 Å outwards. At a charge of −1, one Cd atom nearby moves 1.1 Å towards the site, and then has 1 Cl at 2.62 Å, 1 Cd at 2.72 Å and 2 S at 2.84 to 2.87 Å, while one other Cd atom moves 1.1 Å towards the site. At a charge of −3, one Cd atom nearby moves 1.8 Å towards the site, and then has 1 Cd at 2.70 Å, 2 Cl at 2.81 to 3.13 Å, 1 Sb at 2.85 Å and 1 S at 3.01 Å, while one other Cd atom moves 1.0 Å towards the site.", "That near the conduction-band bottom, and at so high a charge, (−1/−3) may not lie in the gap at all, given the error of the correction for the cell's size. At a charge of −3 the defect has more electrons than its kind usually holds. The extra electrons may be trapped on the host's atoms beside it, and no run shows whether they would be lower if trapped far away.", "HSE06 often makes so wide a gap too narrow, by a few tenths of an eV or, in the widest, by over 2 eV, so levels may lie further from one edge or both than is given, and one just inside the true gap may be missed."]}, "run_times": {"this_property": ["Our DFT code, r²SCAN single point, 2 runs (20 atoms): 15 s (20 k-points) and 27 s (84 k-points) on 4 vCPUs (AMD EPYC).", "Our DFT code, HSE06 single point with band energies (20 atoms, 24 k-points, bands at 3 k-points): 2.1 min on 32 vCPUs (AMD EPYC).", "Our DFT code, r²SCAN single point with band energies (20 atoms, 48 k-points, bands at 4 k-points): 20 s on 4 vCPUs (AMD EPYC).", "Our DFT code, r²SCAN DFPT Γ-point phonons, permittivity and Born charges with their ground state (20 atoms, 40 k-points, further k-points of its own for the field's response): 2.2 min on 16 vCPUs (AMD EPYC).", "pydefect, finite-size charge corrections, 24 runs: 2 to 4 s each on 4 vCPUs, summing to 54 s.", "Its runs, timed or not, include those on the perfect crystal, and the semilocal search for the defect's structures."]}}